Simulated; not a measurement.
{"material": "amorphous Ge₃₄Te₄₅S₂₁", "family": "selector and phase-change alloys", "design": {"base": "Te", "second": "Ge", "second_percent": 34, "third": "S", "third_percent": 21, "fourth": null, "fourth_percent": 0}, "nominal_atomic_percent": {"Ge": 34.0, "S": 21.0, "Te": 45.0}, "method": "One cell of this glass, which learned potentials quenched from the melt and DFT then relaxed. One cell's values scatter about the glass's. The melts were cooled under a load, which was chosen to bring six trial glasses near their measured densities. So fast a quench leaves more disorder than a real glass has, and the composition may really crystallise or unmix. VASP then calculated the cells in r²SCAN+rVV10 at one k-point, without spin. A cell counts as relaxed if no force is over 0.15 eV/Å. A learned potential proposes how the ions follow a strain or a field, and directions in which it slides are pinned. That can leave one cell's modulus a fifth too high. The moduli are Voigt's averages, an upper bound. Neighbours are counted within 0.4 Å of the sum of their covalent radii but not across four-membered rings, and their means are over the atoms. The mean bond length averages each kind of bond's median. The formation energy is from the elements' crystals and molecules, whose runs had their own cutoff and k-meshes, with no correction. The electrons' responses are plain r²SCAN's. The spectrum is of independent electrons on a finer mesh, with the empty bands raised by HSE06's shift. Tauc's line is fitted where α is 100,000 to 400,000 per cm. The index is at 1550 nm, from that spectrum alone. The index leaves out the defects' absorption, below the Tauc gap or under 0.25 eV in r²SCAN. A nearly gapless cell's index can be a fifth from the others'.", "check_against_measurements": {"summary": "Against measurements on chalcogenide films and glasses, this method's mean error, and its root-mean-square error in a change, were: density 3% low and 4% (32 cases, and 1 with no value); Young's modulus 14% low and 20% (32 cases); index 7% high and 11% (18 cases); dielectric constant κ 4% high and 24% (8 cases, and 2 with no value); Tauc gap 22% low and 29% (27 cases). Over amorphous materials of all sorts, they were 1% high and 2% for 50 bond lengths, and 1% high and 13% for 53 coordination numbers. Between like materials the Tauc gap did no better than predicting no change. There were too few cases to judge dielectric constant κ. No formation energy or thermal conductivity was compared.", "properties": {"density": {"bar": "met", "least_change_taken_as_resolved": "10%"}, "Young's modulus": {"bar": "missed, with an error in a change of 20%, against a bar of 13% and 44% for predicting no change", "least_change_taken_as_resolved": "22%"}, "refractive index": {"bar": "missed, with an error in a change of 11%, against a bar of 3.5% and 22% for predicting no change", "least_change_taken_as_resolved": "13%"}, "mean bond length": {"bar": "missed, with an error in a change of 2.7% among films, against a bar of 2% and 22% for predicting no change", "least_change_taken_as_resolved": "4%"}, "mean coordination number": {"bar": "missed, with an error in a change of 13% (15% among films), against a bar of 10% and 69% for predicting no change", "least_change_taken_as_resolved": "17%"}}, "failed": {"Tauc gap, between like materials": "an error in a change of 29%, against a bar of 9% and 24% for predicting no change"}}, "atoms_in_the_cell": {"Ge": 34, "S": 21, "Te": 45}, "density_g_per_cm3": 4.753, "youngs_modulus_gpa": 18.735, "mean_coordination": 2.7, "mean_bond_length_angstrom": 2.536, "formation_energy_ev_per_atom": -0.043, "static_dielectric_constant": 17.648, "refractive_index": 3.485, "tauc_gap_ev": 0.896, "bulk_modulus_gpa": 15.538, "shear_modulus_gpa": 7.211, "electronic_dielectric_constant": 10.649, "hse06_gap_between_levels_at_gamma_ev": 0.927, "failures": [], "structure_from_the_learned_potential": {"cubic_cell_side_angstrom": 14.584, "positions_angstrom": {"Ge": [[1.196, 6.664, 13.91], [14.473, 7.625, 8.354], [12.969, 3.161, 10.766], [8.088, 3.125, 1.631], [12.143, 3.198, 7.152], [9.397, 12.731, 4.872], [5.873, 6.875, 6.116], [4.51, 10.041, 5.306], [11.921, 13.632, 8.655], [12.321, 11.907, 13.161], [4.417, 3.884, 11.328], [6.796, 1.113, 10.853], [13.306, 0.034, 5.094], [1.738, 4.001, 1.811], [3.29, 7.709, 13.041], [2.297, 12.229, 3.989], [7.864, 10.721, 13.432], [7.997, 8.787, 9.903], [12.268, 11.124, 5.857], [13.568, 14.247, 11.773], [4.025, 14.197, 9.286], [12.942, 8.735, 5.533], [1.572, 5.999, 10.831], [10.279, 6.734, 0.067], [7.686, 14.189, 14.147], [6.204, 3.332, 5.193], [12.653, 4.096, 0.557], [3.014, 11.127, 14.437], [2.003, 9.284, 11.581], [4.852, 14.259, 4.84], [6.577, 11.94, 9.71], [8.617, 14.141, 2.646], [0.044, 4.507, 5.709], [6.774, 0.785, 7.379]], "S": [[14.388, 3.04, 7.429], [8.387, 0.847, 12.407], [12.316, 0.867, 10.335], [2.68, 11.32, 12.161], [14.028, 6.162, 9.919], [6.443, 3.268, 10.433], [0.767, 4.863, 12.727], [4.066, 9.038, 0.062], [4.977, 1.797, 4.073], [6.353, 12.498, 13.705], [7.861, 2.441, 6.406], [12.581, 14.171, 13.727], [12.448, 8.334, 7.731], [4.499, 12.144, 8.671], [7.992, 0.239, 9.147], [10.943, 5.287, 1.621], [13.474, 12.144, 11.088], [4.688, 1.316, 7.921], [9.548, 13.578, 0.598], [6.646, 13.597, 6.012], [4.936, 14.565, 11.33]], "Te": [[12.115, 4.842, 5.112], [12.404, 1.802, 2.027], [0.525, 13.143, 2.288], [9.898, 1.945, 3.241], [1.243, 0.912, 11.846], [7.499, 4.402, 13.943], [11.123, 0.823, 6.577], [7.222, 4.883, 3.384], [5.226, 6.311, 11.938], [2.518, 3.799, 9.62], [0.581, 6.313, 1.836], [8.631, 10.384, 3.761], [10.856, 9.27, 0.249], [4.171, 4.336, 0.871], [4.655, 4.673, 6.757], [7.712, 6.904, 0.406], [0.549, 2.081, 0.403], [1.854, 9.833, 4.682], [1.498, 0.005, 9.246], [11.161, 3.298, 12.916], [6.46, 0.966, 1.437], [6.15, 9.736, 11.47], [0.254, 10.69, 0.341], [10.481, 8.359, 4.204], [7.902, 6.273, 9.333], [8.45, 6.507, 6.668], [14.306, 8.685, 12.869], [11.004, 5.996, 12.274], [9.647, 11.905, 11.654], [10.173, 11.578, 7.38], [1.452, 9.638, 9.061], [11.899, 12.666, 3.705], [5.258, 7.881, 3.843], [4.166, 2.403, 13.519], [12.602, 9.058, 2.309], [1.337, 6.667, 6.402], [4.685, 12.57, 2.833], [10.87, 3.977, 9.212], [10.356, 9.375, 10.83], [2.5, 14.014, 5.874], [14.042, 12.666, 7.048], [4.816, 8.61, 7.808], [2.487, 0.204, 1.195], [1.632, 3.062, 4.236], [7.342, 10.067, 7.674]]}}, "structure_relaxed_by_dft": {"cubic_cell_side_angstrom": 14.587, "positions_angstrom": {"Ge": [[1.177, 6.682, 13.899], [14.548, 7.649, 8.351], [13.05, 3.122, 10.743], [8.109, 3.153, 1.589], [12.119, 3.183, 7.178], [9.4, 12.755, 5.018], [5.898, 6.88, 6.068], [4.53, 10.058, 5.235], [12.077, 13.584, 8.604], [12.299, 11.836, 13.062], [4.396, 3.846, 11.335], [6.806, 1.073, 10.868], [13.328, 0.019, 5.045], [1.738, 4.05, 1.833], [3.279, 7.729, 13.068], [2.238, 12.247, 4.027], [7.874, 10.777, 13.42], [8.011, 8.784, 9.928], [12.247, 11.115, 5.782], [13.53, 14.24, 11.733], [4.021, 14.183, 9.276], [12.92, 8.682, 5.522], [1.603, 5.975, 10.845], [10.212, 6.778, 0.081], [7.68, 14.172, 14.171], [6.273, 3.332, 5.167], [12.677, 4.208, 0.587], [3.011, 11.094, 14.5], [2.019, 9.345, 11.612], [4.869, 14.272, 4.841], [6.59, 11.972, 9.729], [8.596, 14.146, 2.707], [0.01, 4.502, 5.68], [6.781, 0.795, 7.392]], "S": [[14.369, 3.027, 7.394], [8.43, 0.75, 12.387], [12.249, 0.877, 10.332], [2.686, 11.373, 12.216], [14.068, 6.172, 9.898], [6.457, 3.24, 10.494], [0.746, 4.849, 12.766], [4.104, 9.008, 0.102], [5.023, 1.809, 4.068], [6.307, 12.514, 13.713], [7.905, 2.43, 6.411], [12.541, 14.085, 13.693], [12.54, 8.426, 7.766], [4.517, 12.138, 8.64], [8.009, 0.227, 9.151], [10.865, 5.329, 1.632], [13.449, 12.156, 10.961], [4.69, 1.329, 7.935], [9.503, 13.511, 0.656], [6.668, 13.603, 6.016], [4.945, 14.508, 11.321]], "Te": [[12.071, 4.816, 5.127], [12.507, 1.822, 1.982], [0.466, 13.158, 2.303], [9.911, 1.978, 3.182], [1.208, 0.879, 11.862], [7.564, 4.363, 13.878], [11.14, 0.815, 6.559], [7.235, 4.906, 3.334], [5.143, 6.31, 11.881], [2.502, 3.748, 9.621], [0.711, 6.433, 1.866], [8.534, 10.414, 3.919], [10.718, 9.319, 0.38], [4.188, 4.268, 0.895], [4.691, 4.671, 6.708], [7.632, 6.876, 0.339], [0.559, 2.124, 0.374], [1.826, 9.819, 4.71], [1.484, 14.525, 9.261], [11.256, 3.35, 12.915], [6.467, 0.975, 1.433], [6.137, 9.776, 11.458], [0.246, 10.634, 0.355], [10.42, 8.388, 4.267], [7.813, 6.259, 9.331], [8.466, 6.541, 6.708], [14.281, 8.691, 12.884], [11.02, 6.057, 12.294], [9.625, 11.959, 11.58], [10.263, 11.524, 7.545], [1.548, 9.637, 9.056], [11.836, 12.711, 3.646], [5.237, 7.869, 3.787], [4.124, 2.351, 13.531], [12.534, 9.037, 2.368], [1.346, 6.66, 6.342], [4.614, 12.604, 2.824], [10.891, 3.985, 9.254], [10.351, 9.383, 10.897], [2.523, 14.069, 5.892], [14.143, 12.56, 6.916], [4.883, 8.637, 7.748], [2.458, 0.251, 1.29], [1.599, 3.041, 4.228], [7.413, 10.119, 7.69]]}}, "run_times": ["melt and quench on a learned NEP in LAMMPS, and an anneal on PET-MAD-S 1.6, 6 runs (100 atoms): 1,249 to 1,639 s each on 4 vCPUs (AMD EPYC).", "r²SCAN+rVV10 relaxation in VASP, 6 runs (100 atoms): 633 to 3,570 s each on 16 vCPUs (AMD EPYC).", "r²SCAN response to a field in VASP, 4 runs (100 atoms): 1,752 to 4,206 s each on 16 vCPUs (AMD EPYC, Intel Xeon).", "r²SCAN+rVV10 force constants in VASP, 4 runs (100 atoms): 494 to 887 s each on 16 vCPUs (AMD EPYC, Intel Xeon).", "r²SCAN+rVV10 elastic constants in VASP, 6 runs (100 atoms): 910 to 1,746 s each on 16 vCPUs (AMD EPYC, Intel Xeon).", "HSE06 levels in VASP, 4 runs (100 atoms): 192 to 328 s each on 16 vCPUs (AMD EPYC, Intel Xeon).", "r²SCAN optical spectrum in VASP, 4 runs (100 atoms): 498 to 1,010 s each on 16 vCPUs (AMD EPYC, Intel Xeon)."]}